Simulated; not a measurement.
{"formula": "Rb2BiPuO6", "space_group": "Fm-3m", "property": "magnetic ground state among collinear orders", "method": {"name": "r²SCAN+U (U = 1 eV on Pu)", "program": "dft", "known_error": "Our tests don't give its error for the magnetic order of a compound of Np or Pu, and it can choose the wrong order, or give one to a crystal that really has none."}, "notes": ["The moments are spins alone, and a site's is that within a sphere whose radius is about 0.4 of its atom's shortest bond.", "The values with spin–orbit coupling rest on a further run, with no atom moved and the spins started along c. All the others leave it out. A small change in an actinide's spin doesn't show that the coupling matters little.", "The moments on plutonium are the spins alone, without the orbital moment, which opposes the spin and is usually as large or larger. The real moments on plutonium, and their order, may be quite different, or they may vanish.", "With spin–orbit coupling a gap in r²SCAN+U is usually too narrow, so it needn't be nearer the real one than the gap without."], "caution": "Some of these results are doubtful; see the notes after them.", "values": {"magnetic_order": "antiferromagnetic", "kind_of_order_is_decided_in_this_method": true, "net_moment_μB_per_formula_unit": 0.0, "site_moments_μB": {"Pu": [1.44, -1.44], "O": [0.08, -0.08]}, "with_spin_orbit": {"sizes_of_spin_moments_μB": {"Pu": 1.31}}, "without_it_on_the_same_k_points": {"sizes_of_spin_moments_μB": {"Pu": 1.44}}, "list_of_orders": [{"order": "the ground state's order (spins opposed in half of the Pu–Pu pairs at 6.14 Å)", "energy_meV_per_magnetic_atom": -35}, {"order": "spins opposed in 2/3 of the Pu–Pu pairs at 6.14 Å", "energy_meV_per_magnetic_atom": -10.8}, {"order": "parallel spins", "energy_meV_per_magnetic_atom": 0}, {"order": "no moments", "energy_meV_per_magnetic_atom": 968}]}, "structure": {"cell": {"a": 8.679}, "sites": [["Rb", "8c", 0.25, 0.25, 0.25], ["Bi", "4a", 0, 0, 0], ["Pu", "4b", 0.5, 0.5, 0.5], ["O", "24e", 0.2673, 0, 0]], "relaxed_in": "r²SCAN+U (U = 1 eV on Pu)", "starting_structure": "a calculated one from the Alexandria database"}, "ground_state": {"method": "r²SCAN+U", "program": "dft", "energy_above_hull_meV_per_atom": 20}, "notes_on_the_results": {"notes": ["By their coarse meshes of k-points, the list's energies can be several meV off.", "Spins are opposed in half of the Pu–Pu pairs at 6.14 Å and in all at 8.68 Å. The spins form alternating (111) layers, 5.0 Å apart.", "This is the lowest state found from five collinear starts. The list's distances and energies, per Pu, are from rougher runs with fewer k-points, on the structure relaxed from parallel spins. With the two compared states relaxed and with the full k-points, this state lies 36 meV per Pu below parallel spins. In the list, the state at +968 is a metal.", "The electrons with a U may settle in several states, and this is the lowest that a search found in this cell."]}}